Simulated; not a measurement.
{"formula": "TiPdSi", "space_group": "P2_1/m", "property": "plasma frequency and Fermi velocity", "method": {"name": "r²SCAN", "program": "The DFT code and BoltzTraP2 26.3.1", "known_error": "In our tests on 28 metals, its plasma frequencies missed the measured ones by 13% in the median and were mostly too high, most of all in the magnets Fe and FeSn, at 1.7 and 2.6 times the measured."}, "notes": ["BoltzTraP2 interpolated the bands from 1526 irreducible k-points. The sums over the Fermi surface are at 300 K, without spin–orbit coupling. The plasma frequency is Drude's, unscreened. All electrons are taken to have one mean free path λ, which isn't calculated. Correlations that make electrons heavier are left out."], "caution": "The crystal's structure or ground state is in some doubt; see the notes after the results.", "values": {"plasma_frequency_eV": 1.64, "rms_fermi_velocity_1e5_m_per_s": 2.02, "resistivity_times_mean_free_path_1e-16_ohm_m2": 40.0, "lowest_plasma_frequency_eV": 1.16, "highest_plasma_frequency_eV": 2.25, "resistivity_times_mean_free_path_along_best_axis_1e-16_ohm_m2": 24.0, "resistivity_times_mean_free_path_along_worst_axis_1e-16_ohm_m2": 66.7}, "structure": {"cell": {"a": 6.407, "b": 3.768, "c": 10.985, "beta": 90.23}, "sites": [["Ti", "2e", 0.0236, 0.25, 0.2098], ["Ti", "2e", 0.5315, 0.25, 0.1182], ["Ti", "2e", 0.6528, 0.25, 0.4208], ["Pd", "2e", 0.0093, 0.25, 0.5922], ["Pd", "2e", 0.1463, 0.25, 0.9592], ["Pd", "2e", 0.6303, 0.25, 0.7056], ["Si", "2e", 0.2473, 0.25, 0.4173], ["Si", "2e", 0.2671, 0.25, 0.751], ["Si", "2e", 0.7532, 0.25, 0.9139]], "relaxed_in": "r²SCAN", "starting_structure": "a calculated one from the Alexandria database"}, "ground_state": {"method": "r²SCAN", "program": "dft", "energy_above_hull_meV_per_atom": 10, "magnetic_order": "none"}, "notes_on_the_results": {"notes": ["The plasma frequency is 2.25 eV along b, 1.30 at 7° from [101] and 1.16 at 23° from a, with a root mean square of 1.64. On their own k-mesh, these sums have 0.37 states per eV and atom at the Fermi level.", "The resistivity times λ is 24.0 × 10⁻¹⁶ Ω m² along b, 54.6 at 20° from the normal to the ab plane and 66.7 at 20° from a, with a harmonic mean of 40.0.", "The remaining notes are on the crystal's structure and ground state.", "The crystal lies 10 meV per atom above another structure of this formula, one from the Materials Project in space group Pnma."]}, "run_times": {"this_property": ["r²SCAN single point with band energies, 8 runs (18 atoms, 162 k-points): from 21 s (bands at 80 k-points) to 57 s (bands at 320 k-points) on 16 vCPUs, summing to 4.7 min.", "BoltzTraP2, band interpolation and Boltzmann transport, 4 runs (18 atoms): from 4 s (7 bands, 80 irreducible k-points) to 12 s (8 bands, 1,526 irreducible k-points) on 4 vCPUs (AMD EPYC), summing to 25 s.", "Together these used 76 vCPU-minutes."]}}